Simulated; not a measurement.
{"material": "AlN with In on 8.33% of the cation sites, with the dopants filling adjacent basal planes in turn, stress-free", "series": ["AlN with 4 In on cation sites, in a cell of 48 formula units, stress-free: the dopants' arrangement changes", "AlN with 4 X on cation sites, in a cell of 48 formula units, with the dopants filling adjacent basal planes in turn, stress-free: the element X changes", "AlN with n In on cation sites, in a cell of 48 formula units, with the dopants filling adjacent basal planes in turn, stress-free: the number n changes"], "method": "Plane-wave PAW DFT in our DFT code, with static nuclei, in a neutral periodic cell of 48 formula units, Al44In4N48. Structures were searched with the learned potential PET-MAD, which also proposed the steps, and relaxed on r²SCAN+rVV10's forces at the k-point (¼, ¼, ¼). Values in r²SCAN, PBEsol and LDA are each relaxed again in that functional, on its own lattice, and HSE06's are single points on the r²SCAN+rVV10 structures. Energies, gaps and charges are taken on four k-points that include Γ, after a search for lower electronic states, which also tries spin in the main method, and in the others if the gap is narrow. A gap is between the last filled and the first empty level there, a defect's included. The smooth cutoff is centred at 570 eV, or 510 eV in HSE06. The cell's size and c/a are free, and it keeps its hexagonal or cubic shape. Coordinations are Hoppe's effective ones, with their weighted bond lengths. The layered structure is the wurtzite's own cell, relaxed with each column's mean buckling held at zero, so it needn't be a minimum. Rock salt and zinc blende have a quasi-random arrangement of their own. Two cells' levels are lined up by the mean electrostatic potential at their N atoms. There is no vibrational, surface or interface energy.", "known_errors": ["The checks against measurements give mean differences, for r²SCAN+rVV10 unless another method is named. Our marks were set beforehand. A value's is in brackets, and changes between compositions or stresses have to be within 50% of their size, with 80% going the right way.", "The lattice constant a, against AlScN and GaScN films: 0.8% off on 13 values (mark 1%); the changes are 31% off; 9 of 9 go the right way. This met our marks.", "The ratio c/a, against AlScN, AlBN, GaScN and ZnMgO films: 0.9% off on 20 values (mark 1.5%); the changes are 33% off; 12 of 12 go the right way. This met our marks.", "The HSE06 gap, against AlScN, AlBN, AlYN and ZnMgO films: 12% off on 13 values (mark 10%); the changes are 39% off; 7 of 8 go the right way. This missed our marks.", "The dopant's share past which rock salt is lower than wurtzite, against where it first appears in films: 33% off on 4 values (mark 25%). This missed our marks. It's 49% against 35 to 40% in AlScN, 37% against 58% in ZnMgO, and 19% against 30% in AlCrN.", "Other dopants weren't checked, nor the effects of vacancies or strain.", "VASP's r²SCAN+rVV10 differs by 1% on 7 energies (of 339 meV per formula unit on average).", "In undoped crystals, on 33 energies (of 350 meV per formula unit on average), the differences from the RPA are 3% for r²SCAN+rVV10, 5% for r²SCAN, 9% for PBEsol, 6% for LDA and 4% for HSE06.", "A doped cell's stress-free phases are searched twice, the second time harder. So a lower form may remain.", "Another quasi-random arrangement of the dopants changed 36 energies between phases by 5% on average, and 27 meV per formula unit at most."], "energy_over_the_wurtzite_phase_meV_per_formula_unit": {"layered hexagonal (held flat)": {"r²SCAN+rVV10": 273.3, "r²SCAN": 282.8, "PBEsol": 239.9, "LDA": 240.6, "HSE06": 271.8, "methods_agree_on_the_sign": "yes"}, "rock salt": {"r²SCAN+rVV10": 383.1, "r²SCAN": 425.9, "PBEsol": 297.5, "LDA": 288.7, "HSE06": 382.0, "methods_agree_on_the_sign": "yes"}, "zinc blende": {"r²SCAN+rVV10": 26.5, "r²SCAN": 26.9, "PBEsol": 24.3, "LDA": 24.0, "HSE06": 30.9, "methods_agree_on_the_sign": "yes"}}, "lowest_of_these": {"r²SCAN+rVV10": "wurtzite", "r²SCAN": "wurtzite", "PBEsol": "wurtzite", "LDA": "wurtzite", "HSE06": "wurtzite"}, "changes": {"from": "AlN with In on 8.33% of the cation sites, stress-free", "the wurtzite phase's own energy, in meV per formula unit": {"r²SCAN+rVV10": 13.4, "r²SCAN": 13.4, "PBEsol": 12.0, "LDA": 12.2, "HSE06": 13.4, "methods_agree_on_the_sign": "yes"}, "the layered hexagonal (held flat) phase's energy over the wurtzite phase's, in meV per formula unit": {"r²SCAN+rVV10": 6.9, "r²SCAN": 6.7, "PBEsol": 6.2, "LDA": 6.4, "HSE06": 6.1, "methods_agree_on_the_sign": "yes"}, "the rock salt phase's energy over the wurtzite phase's, in meV per formula unit": {"r²SCAN+rVV10": -13.4, "r²SCAN": -13.4, "PBEsol": -12.0, "LDA": -12.2, "HSE06": -13.3, "methods_agree_on_the_sign": "yes"}, "the zinc blende phase's energy over the wurtzite phase's, in meV per formula unit": {"r²SCAN+rVV10": -13.4, "r²SCAN": -13.4, "PBEsol": -11.9, "LDA": -12.2, "HSE06": -13.4, "methods_agree_on_the_sign": "yes"}, "the wurtzite phase's gap, in eV": {"r²SCAN+rVV10": -0.29, "r²SCAN": -0.29, "PBEsol": -0.23, "LDA": -0.26, "HSE06": -0.27, "methods_agree_on_the_sign": "yes"}, "the wurtzite phase's last filled and first empty levels, in eV": {"HSE06": [0.17, -0.1]}}, "phases": {"wurtzite": {"search": "PET-MAD relaxed 51 starts, of which 51 kept this phase, and r²SCAN+rVV10 refined 2.", "r²SCAN+rVV10": {"a_A": 3.137, "c_A": 5.045, "c_over_a": 1.608, "mean_u": 0.3803, "least_and_most_buckling_of_a_column_A": [0.5, 0.65], "volume_per_cation_site_A3": 21.5, "by_element": {"Al": {"coordination": 4.0, "bond_A": 1.897, "bader_charge_e": 2.5}, "In": {"coordination": 4.0, "bond_A": 2.09, "bader_charge_e": 1.55}, "N": {"coordination": 3.9, "bond_A": 1.905, "bader_charge_e": -2.42}}}, "r²SCAN": {"a_A": 3.141, "c_A": 5.052}, "PBEsol": {"a_A": 3.145, "c_A": 5.055}, "LDA": {"a_A": 3.12, "c_A": 5.016}, "gap_eV": {"r²SCAN+rVV10": 3.72, "r²SCAN": 3.73, "PBEsol": 3.13, "LDA": 3.34, "HSE06": 4.52}}, "layered hexagonal (held flat)": {"r²SCAN+rVV10": {"a_A": 3.327, "c_A": 4.232, "c_over_a": 1.272, "mean_u": 0.5, "least_and_most_buckling_of_a_column_A": [0.0, 0.0], "volume_per_cation_site_A3": 20.28, "by_element": {"Al": {"coordination": 4.6, "bond_A": 1.952, "bader_charge_e": 2.52}, "In": {"coordination": 4.7, "bond_A": 2.102, "bader_charge_e": 1.68}, "N": {"coordination": 4.5, "bond_A": 1.961, "bader_charge_e": -2.45}}}, "r²SCAN": {"a_A": 3.33, "c_A": 4.24}, "PBEsol": {"a_A": 3.337, "c_A": 4.239}, "LDA": {"a_A": 3.312, "c_A": 4.199}, "gap_eV": {"r²SCAN+rVV10": 3.28, "r²SCAN": 3.3, "PBEsol": 2.69, "LDA": 2.92, "HSE06": 4.06}, "last_filled_and_first_empty_levels'_shifts_from_the_wurtzite_phase_eV": {"HSE06": [0.85, 0.4]}}, "rock salt": {"search": "PET-MAD relaxed 51 starts, of which 51 kept this phase, and r²SCAN+rVV10 refined 2.", "r²SCAN+rVV10": {"a_A": 4.1, "volume_per_cation_site_A3": 17.22, "by_element": {"Al": {"coordination": 5.9, "bond_A": 2.034, "bader_charge_e": 2.54}, "In": {"coordination": 6.0, "bond_A": 2.174, "bader_charge_e": 1.75}, "N": {"coordination": 5.9, "bond_A": 2.042, "bader_charge_e": -2.47}}}, "r²SCAN": {"a_A": 4.105}, "PBEsol": {"a_A": 4.11}, "LDA": {"a_A": 4.075}, "gap_eV": {"r²SCAN+rVV10": 4.82, "r²SCAN": 4.8, "PBEsol": 3.92, "LDA": 4.04, "HSE06": 5.46}, "last_filled_and_first_empty_levels'_shifts_from_the_wurtzite_phase_eV": {"HSE06": [0.52, 1.46]}}, "zinc blende": {"search": "PET-MAD relaxed 51 starts, of which 51 kept this phase, and r²SCAN+rVV10 refined 2.", "r²SCAN+rVV10": {"a_A": 4.415, "volume_per_cation_site_A3": 21.51, "by_element": {"Al": {"coordination": 4.0, "bond_A": 1.895, "bader_charge_e": 2.49}, "In": {"coordination": 4.0, "bond_A": 2.109, "bader_charge_e": 1.51}, "N": {"coordination": 3.9, "bond_A": 1.904, "bader_charge_e": -2.41}}}, "r²SCAN": {"a_A": 4.42}, "PBEsol": {"a_A": 4.425}, "LDA": {"a_A": 4.39}, "gap_eV": {"r²SCAN+rVV10": 3.66, "r²SCAN": 3.7, "PBEsol": 3.02, "LDA": 3.07, "HSE06": 4.3}, "last_filled_and_first_empty_levels'_shifts_from_the_wurtzite_phase_eV": {"HSE06": [-0.16, -0.38]}}}, "r²SCAN+rVV10_structure_of_the_wurtzite_phase": {"cell_A": [[9.412, 0.0, 0.0], [0.0, 10.868, 0.0], [0.0, 0.0, 10.091]], "fractional_positions": {"Al": "0.9982 0.0028 0.9983; 0.1618 0.2541 0.9990; 0.9999 0.1669 0.2487; 0.1668 0.4171 0.2489; 0.9987 0.0021 0.5004; 0.1640 0.2516 0.5000; 0.9994 0.1679 0.7495; 0.1658 0.4169 0.7491; 0.9968 0.4964 0.9992; 0.9979 0.6646 0.2550; 0.1639 0.9173 0.2605; 0.9996 0.4984 0.4992; 0.1659 0.7485 0.5000; 0.9970 0.6638 0.7450; 0.1639 0.9182 0.7412; 0.3313 0.1686 0.2610; 0.5004 0.4199 0.2552; 0.3331 0.0002 0.5010; 0.5005 0.2522 0.5007; 0.3311 0.1693 0.7411; 0.5007 0.4204 0.7454; 0.3335 0.5008 0.9984; 0.5025 0.7428 0.9986; 0.3347 0.6659 0.2545; 0.4999 0.9142 0.2609; 0.3321 0.4995 0.5001; 0.5012 0.7470 0.5004; 0.3349 0.6649 0.7458; 0.5000 0.9132 0.7413; 0.8366 0.2526 0.9994; 0.6687 0.1673 0.2609; 0.8327 0.4165 0.2491; 0.6684 0.9987 0.5008; 0.8356 0.2514 0.4998; 0.6696 0.1678 0.7409; 0.8336 0.4165 0.7490; 0.6697 0.5037 0.9983; 0.8342 0.7459 0.9985; 0.6672 0.6667 0.2488; 0.8361 0.9148 0.2548; 0.6684 0.5010 0.4995; 0.8328 0.7489 0.4998; 0.6676 0.6665 0.7495; 0.8365 0.9147 0.7459", "In": "0.1620 0.7476 0.9999; 0.3315 0.0018 0.0026; 0.5023 0.2569 0.0021; 0.6712 0.9955 0.0015", "N": "0.0004 0.9996 0.1902; 0.1676 0.2499 0.1899; 0.9999 0.1672 0.4374; 0.1664 0.4169 0.4380; 0.9980 0.0033 0.6864; 0.1632 0.2519 0.6873; 0.9988 0.1691 0.9406; 0.1653 0.4192 0.9402; 0.9996 0.4997 0.1897; 0.1659 0.7502 0.2112; 0.9984 0.6647 0.4429; 0.1647 0.9170 0.4474; 0.9997 0.4979 0.6875; 0.1658 0.7484 0.6900; 0.9832 0.6535 0.9314; 0.1501 0.9246 0.9245; 0.3331 0.0004 0.2138; 0.5003 0.2503 0.2130; 0.3318 0.1684 0.4477; 0.5005 0.4194 0.4431; 0.3337 0.0005 0.6885; 0.5008 0.2524 0.6892; 0.3182 0.1791 0.9255; 0.5023 0.4364 0.9318; 0.3339 0.5004 0.1898; 0.4995 0.7504 0.1904; 0.3340 0.6656 0.4424; 0.5002 0.9145 0.4476; 0.3313 0.4988 0.6875; 0.5013 0.7462 0.6865; 0.3452 0.6594 0.9328; 0.4987 0.8985 0.9259; 0.6665 0.9996 0.2125; 0.8318 0.2493 0.1902; 0.6684 0.1671 0.4478; 0.8331 0.4166 0.4381; 0.6683 0.9986 0.6897; 0.8361 0.2519 0.6869; 0.6831 0.1732 0.9256; 0.8321 0.4158 0.9397; 0.6664 0.5000 0.1893; 0.8345 0.7497 0.1899; 0.6674 0.6665 0.4376; 0.8354 0.9153 0.4424; 0.6692 0.5010 0.6881; 0.8325 0.7490 0.6869; 0.6696 0.6672 0.9396; 0.8515 0.9054 0.9328"}}, "run_times": ["one phase's search with PET-MAD, and its r²SCAN+rVV10 relaxations in our DFT code, 4 runs (96 atoms): 97 to 166 s each on 8 vCPUs (AMD EPYC).", "one phase's search with PET-MAD, and its r²SCAN+rVV10 relaxations in our DFT code, 2 runs (96 atoms): 121 to 136 s each on 4 vCPUs (AMD EPYC).", "one route's r²SCAN+rVV10 relaxations and elastic bands in our DFT code, with starts and steps from PET-MAD (96 atoms): 1,228 s on 8 vCPUs (Intel Xeon).", "r²SCAN+rVV10 single points in our DFT code, with a search for lower electronic states and Bader charges (96 atoms): 486 s on 8 vCPUs (AMD EPYC).", "the phases, bands and saddle relaxed again in r²SCAN, in our DFT code, with steps from PET-MAD (96 atoms): 332 s on 8 vCPUs (Intel Xeon).", "r²SCAN single points in our DFT code, with a search for lower electronic states (96 atoms): 431 s on 8 vCPUs (Intel Xeon).", "the phases, bands and saddle relaxed again in PBEsol, in our DFT code, with steps from PET-MAD (96 atoms): 497 s on 8 vCPUs (Intel Xeon).", "PBEsol single points in our DFT code, with a search for lower electronic states (96 atoms): 106 s on 8 vCPUs (Intel Xeon).", "the phases, bands and saddle relaxed again in LDA, in our DFT code, with steps from PET-MAD (96 atoms): 333 s on 8 vCPUs (Intel Xeon).", "LDA single points in our DFT code, with a search for lower electronic states (96 atoms): 48 s on 8 vCPUs (AMD EPYC).", "HSE06 single points in our DFT code, with a search for lower electronic states (96 atoms): 1,434 s on 16 vCPUs (Intel Xeon)."]}